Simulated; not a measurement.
{"formula": "YAg3Ni4O12", "space_group": "Im-3", "property": "band gap", "method": {"name": "HSE06, without phonons or spin–orbit coupling", "program": "dft", "known_error": "In our tests HSE06 and r²SCAN disagreed on which magnets are half-metals, as on Co₂MnSi and Co₂FeSi, and we have no test of one spin's gap against measurement."}, "notes": ["HSE06 exaggerates a metal's splitting of the spins, and can make a half-metal of one that really has no such gap, or no moments.", "The calculation keeps the crystal's symmetry, so it could miss a gap that needs orbitals or charges to order, or atoms to pair.", "The remaining notes are on the crystal's structure and ground state.", "r²SCAN+U can choose the wrong magnetic order, or give one to a crystal that really has none."], "caution": "Some of these results are doubtful; see the notes after them.", "values": {"band_gap_eV": 0.0, "gap_of_one_spin_eV": 2.94, "sizes_of_the_largest_moments_within_atomic_spheres_μB": {"Ni": 1.17}}, "structure": {"cell": {"a": 7.373}, "sites": [["Ag", "6b", 0, 0.5, 0.5], ["Y", "2a", 0, 0, 0], ["Ni", "8c", 0.25, 0.25, 0.25], ["O", "24g", 0, 0.1782, 0.2931]], "relaxed_in": "r²SCAN+U (U = 2.4 eV on Ni)", "starting_structure": "a calculated one from the Open Quantum Materials Database"}, "ground_state": {"method": "r²SCAN+U", "program": "dft", "energy_above_hull_meV_per_atom": 0, "band_gap_eV": 0.0, "magnetic_order": "ferromagnetic"}, "notes_on_the_results": {"notes": ["Those differ slightly, which adds to the error of any difference between the runs, and can by itself fail a check.", "It is a half-metal in HSE06: the minority spin has a gap of 2.94 eV, with the Fermi level about 1.5 eV above the gap's lower edge.", "In r²SCAN+U it is a half-metal too.", "The remaining notes are on the crystal's structure and ground state.", "The Ni ions lie on a symmetry axis and, by a rough count from the net moment, may have their d level partly filled, and no run started from a Jahn–Teller distortion that alternates from ion to ion. So r²SCAN+U could have missed a gap that needs such a distortion, or an order of the orbitals or charges.", "The crystal comes out as a metal with its U, which suits insulators: a U favours moments, and an order of charges or orbitals that would open a gap can be missed."]}, "run_times": {"this_property": ["HSE06 single point with band energies (20 atoms, 5×5×5 k-mesh, bands at 7 k-points, spin-polarised): 99 s on 16 vCPUs (AMD EPYC).", "HSE06 single point with band energies (20 atoms, 5×5×5 k-mesh, bands at 7 k-points, spin-polarised): 75 s on 32 vCPUs (AMD EPYC).", "PBEsol+U single point, 5 runs (20 atoms, 3×3×3 k-mesh, spin-polarised): 6 to 46 s each on 4 vCPUs (AMD EPYC), summing to 2.3 min.", "PBEsol+U search for the lowest filling of the orbitals (20 atoms, 3×3×3 k-mesh, spin-polarised, light settings): 1.8 min on 4 vCPUs (AMD EPYC).", "PBEsol+U single point (20 atoms, 3×3×3 k-mesh, spin-polarised): 20 s on 4 vCPUs (AMD EPYC).", "Together these used 84 vCPU-minutes."]}}